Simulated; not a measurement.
{"formula": "Zr2MnAl", "space_group": "P4/mmm", "property": "relaxed structure and formation energy", "method": {"name": "r²SCAN", "program": "dft", "known_error": "On magnetic metals in our tests, it missed measured formation enthalpies by 0.08 eV per atom and volumes by 2% on average. Its competing phases and elements may have used any of our builds. Put on one zero, their energies agreed within 0.13 meV per atom in nine of ten, but about one magnetic run in fifty ended in another state."}, "notes": ["A learned potential took the relaxation's first steps, and DFT finished it. No distortion of lower symmetry was looked for, except any that an order of spins or orbitals brings, so the crystal may be unstable against one.", "The hull is built from a list of measured and predicted phases of these elements, in the same method. Most of those were relaxed by a learned potential and then loosely by DFT, which in a few left the potential's cell as it was.", "In our tests the cohesive energies of 22 transition metals missed by 0.4 eV per atom on average, and a compound carries its elements' errors in proportion.", "The states at the Fermi level are averaged over about 0.1 eV.", "The formation energy is relative to ω-Zr (lower in r²SCAN than its usual form), antiferromagnetic δ-Mn (lower in r²SCAN than its usual form) and fcc Al.", "Our list of phases has no other structure of this formula, so none was compared.", "r²SCAN can give a metal moments that are too large, or that the real one lacks, and can choose the wrong order."], "caution": "Some of these results are doubtful; see the notes after them.", "structure": {"cell": {"a": 3.085, "c": 8.046}, "sites": [["Zr", "2g", 0, 0, 0.2475], ["Mn", "1c", 0.5, 0.5, 0], ["Al", "1d", 0.5, 0.5, 0.5]], "relaxed_in": "r²SCAN", "before_relaxation": {"source": "a calculated one from the Alexandria database", "space_group": "P4/mmm", "cell": {"a": 3.269, "c": 6.678}, "sites": [["Zr", "2g", 0, 0, 0.229], ["Mn", "1c", 0.5, 0.5, 0], ["Al", "1d", 0.5, 0.5, 0.5]]}}, "values": {"formation_energy_eV_per_atom": -0.261, "energy_above_hull_meV_per_atom": 103, "cohesive_energy_eV_per_atom": 4.81, "band_gap_eV": 0.0, "states_at_fermi_level_per_eV_per_atom": 0.55, "unenhanced_sommerfeld_coefficient_mJ_per_K2_per_mol_of_atoms": 1.31, "density_g_per_cm3": 5.73, "volume_Å3_per_atom": 19.14, "magnetic_order": "antiferromagnetic", "kind_of_order_is_decided_in_this_method": true, "net_moment_μB_per_formula_unit": 0.0, "dimensions_of_bonding": 3, "is_polar": false, "nearest_neighbours_Å": {"Zr–Mn": 2.95, "Zr–Al": 2.98}, "neighbours": {"Zr": "4 Mn at 2.95 Å, 4 Al at 2.98 Å and 4 Zr at 3.08 Å [cuboctahedron]", "Mn": "8 Zr at 2.95 Å and 4 Mn at 3.08 Å [cuboctahedron]", "Al": "8 Zr at 2.98 Å and 4 Al at 3.08 Å [cuboctahedron]"}, "lowest_mixture_of_other_formulas": [{"formula": "Zr4Al3", "space_group": "P6/mmm", "share_of_atoms": 0.525, "formation_energy_eV_per_atom": -0.512, "structure_is_from": "the Materials Project"}, {"formula": "ZrMn2", "space_group": "P6_3/mmc", "share_of_atoms": 0.375, "formation_energy_eV_per_atom": -0.171, "structure_is_from": "the Materials Project"}, {"formula": "Zr3Al", "space_group": "Pm-3m", "share_of_atoms": 0.1, "formation_energy_eV_per_atom": -0.309, "structure_is_from": "the Materials Project"}], "energy_above_that_mixture_meV_per_atom": 103}, "notes_on_the_results": {"notes": ["The crystal's relaxation moved far from the starting structure."]}, "run_times": {"relaxation_and_ground_state": ["The learned potential PET-OMat, first guess at the structure, which DFT may not use (4 atoms): 8 s on 4 vCPUs (AMD EPYC).", "r²SCAN single point, 8 runs (4 atoms, spin-polarised): from 9 s (128 k-points) to 20 s (486 k-points, light settings) on 4 vCPUs (Intel Xeon), summing to 1.9 min.", "r²SCAN relaxation, 2 runs (4 atoms, spin-polarised): 20 s (486 k-points, 5 steps) and 31 s (512 k-points, 7 steps) on 4 vCPUs (Intel Xeon).", "r²SCAN relaxation, 9 runs (spin-polarised): from 13 s (8 atoms, 288 k-points, 4 steps) to 30 s (4 atoms, 3,136 k-points, 7 steps) on 16 vCPUs, summing to 3.1 min.", "r²SCAN single point, 17 runs (spin-polarised): from 6 s (4 atoms, 400 k-points, light settings) to 31 s (8 atoms, 576 k-points) on 4 vCPUs (Intel Xeon), summing to 4.4 min.", "r²SCAN single point, 2 runs (spin-polarised): 15 s (8 atoms, 576 k-points) and 44 s (16 atoms, 784 k-points) on 16 vCPUs (Intel Xeon).", "r²SCAN single point with band energies (8 atoms, 576 k-points, bands at 162 k-points, spin-polarised): 13 s on 16 vCPUs (Intel Xeon).", "Together these used 99 vCPU-minutes."]}}